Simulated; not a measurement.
{"film": "amorphous In–Ga–Zn oxide (In:Ga:Zn = 1:4:1)", "defect": "an oxygen vacancy", "method": "Plane-wave PAW DFT in VASP 6.6.1, with the potentials In_d, Ga_d_GW, Zn, O and H, at 450 eV, in a periodic amorphous cell of about 72 metal atoms, made self-consistent at the one k-point (¼, ¼, ¼). Each run begins with a rough one in PBEsol, which in a charged cell gives a BRMIX warning, as it starts from neutral atoms. Every run is a single point at a structure that r²SCAN relaxed in our DFT code, in a cell that a learned potential had quenched. A defect's structure is a minimum from a search about one site. It needn't be the lowest there, nor its charge the stable one. The cell has one defect for about 100 O, and a uniform background cancels any charge. Its O are matched to the perfect film's by the least movement, which also names any vacant site, and a distance from the defect is from the nearest of that site and its H. r²SCAN and LAK are meta-GGAs, and HSE06 is a screened hybrid. A shift is a core electron's binding energy, as XPS sees it, less its element's mean in the perfect cell. An initial-state shift has no hole, and is that of the depth of r²SCAN's 1s level, for the metals too. A shift with the hole comes from the cost in total energy of taking an electron from one atom's O 1s, In 3d, Ga 2p or Zn 2p shell and out of the cell, while the valence electrons relax, without spin, and the atoms and the other core electrons are held. That cost less the 1s level's depth is set against its mean over eight O, or two atoms of that metal, drawn at random from the perfect cell, and the difference is added to the initial-state shift. A defect's cell is aligned with the perfect one on the levels of the half of the atoms that lie furthest from the defect. The atoms described are any hydroxyl's O, the nearest metal to any H on metal and, where electrons are trapped, the nearby metal or pair of metals whose spheres gain most s electrons in r²SCAN. Beside an H, those must also match the metals that hold the electrons in our DFT code. If that leaves no O or no metal, the most changed one is added, which is that within 4 Å whose 1s level the defect moves most, up or down. In, Ga and Zn count as bonded to O within 2.65, 2.35 and 2.5 Å, and to H within 2.45, 2.2 and 2.25, and H to O within 1.3.", "film's_making": "The film is modelled by 8 cubic, periodic and stoichiometric cells of 174 atoms, with no surface and no hydrogen of their own. A learned potential cooled each from a melt, at 10 K/ps from 1,900 to 700 K, at no pressure. r²SCAN relaxed the cells to zero pressure, though a cube keeps a shear stress of about 1 GPa, and aged them: it put a vacancy (neutral, and +2) or a proton at each O, or a hydride beside each metal atom, relaxed, undid that and relaxed again, and kept any form that was over 0.04 eV lower with no O–O or metal–metal bond. A wider search can still find lower ones. A sputtered or ALD film isn't made so, and its structure may differ.", "known_errors": "An initial-state shift can have the wrong sign beside a defect: in our first 450 or so defects, r²SCAN's hole added 0.4 to 1.0 eV at a hydroxyl, and took 0.3 to 1.0 eV from a metal with trapped electrons, 0.2 ± 0.1 from a hydride's metal and 0.1 ± 0.2 from an O beside a vacancy. Beside a charged defect that was alone, with no free carriers, the shifts would be roughly 0.2 eV higher for each positive charge and lower for each negative one, which can be 100% of them, and that isn't added. The few drawn atoms leave the zero of the shifts with a hole unsure by about 0.04 eV, or 8% of a shift of 0.5 eV. In five defects' cells, a cutoff of 600 eV or four k-points moved r²SCAN's shifts by at most 0.01 eV, or 2% of their mean size. Between gases, such shifts were within about 5% of those of PySCF with all electrons, though each metal had only two or three gases. No larger cell was tried, and no second code has repeated a film.", "lab_check": "Against hydroxyls' measured O 1s shifts in eight crystalline hydroxides and oxyhydroxides, r²SCAN's were 14% (0.16 eV) off on average, mostly too small, which passes our bar of 25%. LAK's and HSE06's were 12% off. In amorphous InGaZnO₄, ZnGa₂O₄ and ZnAl₂O₄, seven separations of O 1s from a metal's line, less the same in that metal's own oxide, were 92% (0.23 eV) off in r²SCAN, which misses that bar, though the sources themselves scatter by 0.1 to 0.3 eV. The shifts of metal–metal bonds in GaSe and InSe had the right sign and were 33% too small, but are too few for a test. No shift at a vacancy or a hydride was checked.", "series": "XPS shifts: oxygen vacancies in amorphous In–Ga–Zn oxide (In:Ga:Zn = 1:4:1)", "cell": {"name": "cell 3, site 72", "atoms_with_no_defect": "In12 Ga48 Zn12 O102", "side_Å": 12.95, "film's_density_g/cm³": 5.53}, "charge": "+2", "metals_about_the_vacant_site_in_the_perfect_film": "Ga2Zn", "atoms_within_4_Å_of_the_defect_or_described_below,_by_their_numbers_in_this_cell,_xyz_in_Å": "the vacant site: 0.00 0.00 0.00; O 164: 0.72 0.39 1.45; Ga 54: -0.83 -0.68 1.55; Zn 60: 2.08 0.10 0.20; O 132: 1.52 0.55 -1.79; Ga 13: -0.05 -0.16 -2.62; O 72: 0.18 -1.97 -1.88; O 101: -1.77 -2.08 0.68; O 83: -1.96 0.57 2.16; O 98: -0.83 1.64 -2.75; O 138: -0.13 -1.95 2.68; O 154: -1.91 -0.79 -2.66; Ga 37: 0.94 1.68 2.76; O 87: 2.94 -1.63 -0.21; Ga 47: 1.77 -2.64 -1.27; In 8: 1.23 2.59 -2.31; O 89: 0.08 3.64 -0.94; O 158: -3.11 2.10 -0.49; O 112: 1.14 -3.66 0.23; O 129: 0.17 3.22 2.09; O 109: 3.72 1.01 -0.18; Ga 41: -3.17 1.81 1.36; Ga 58: -1.45 -2.60 -2.56", "about_this_form": ["The film doesn't go back once this defect is undone, so its changes include a lasting rearrangement."], "atoms": [{"line": "O 1s of atom 132", "is": "the most changed O within 4 Å", "neighbours_(and_how_many_O_each_metal_has)": "Ga at 1.91 Å (5 O), Zn at 2.12 Å (4 O), In at 2.12 Å (5 O), In at 2.37 Å (6 O)", "from_the_defect_Å": 2.41, "in_the_perfect_film": "Ga at 1.91 Å (5 O), In at 2.06 Å (5 O), In at 2.16 Å (6 O)", "moved_from_there_Å": 0.35, "initial-state_shift_in_r²SCAN_eV": 0.18, "of_which_the_change_from_the_perfect_film_eV": 0.73, "shift_with_the_hole_eV": {"r²SCAN": -0.11, "LAK": -0.11, "HSE06": -0.1}}, {"line": "Ga 2p of atom 54", "is": "the most changed metal within 4 Å", "neighbours": "O at 1.80, 1.84, 1.88 and 1.90 Å; nearest metal Ga at 2.87 Å", "from_the_defect_Å": 1.88, "in_the_perfect_film": "O at 1.81, 1.82, 1.86 and 1.89 Å; nearest metal Ga at 2.86 Å", "moved_from_there_Å": 0.34, "initial-state_shift_in_r²SCAN_eV": 0.33, "of_which_the_change_from_the_perfect_film_eV": 0.49, "shift_with_the_hole_eV": {"r²SCAN": 0.36, "LAK": 0.36, "HSE06": 0.4}}], "other_atoms_within_4_Å": {"columns": "the atom (and its neighbours), its distance from the defect in Å, its initial-state shift in r²SCAN, and the change in that from the perfect film, in eV", "rows": ["O 164 (Ga2Zn) 1.67 0.68 0.49", "Zn 60 (4 O) 2.09 0.22 0.34", "Ga 13 (5 O) 2.63 0.15 0.18", "O 72 (Ga3) 2.73 0.17 0.04", "O 101 (Ga3) 2.81 0.46 0.26", "O 83 (InGa2) 2.98 0.09 0.03", "O 98 (In2GaZn) 3.31 -0.04 -0.07", "O 138 (Ga3) 3.31 -0.03 0.07", "O 154 (InGa2) 3.36 -0.10 -0.22", "Ga 37 (4 O) 3.37 0.29 0.23", "O 87 (InGaZn2) 3.37 -0.16 0.21", "Ga 47 (5 O) 3.42 -0.14 0.04", "In 8 (5 O) 3.68 -0.25 0.19", "O 89 (In2Ga) 3.76 0.05 0.14", "O 158 (InGaZn) 3.79 0.04 0.05", "O 112 (InGa2) 3.84 -0.28 0.01", "O 129 (InGa2) 3.85 -0.15 -0.06", "O 109 (InGaZn) 3.86 -0.23 0.04", "Ga 41 (4 O) 3.89 -0.15 -0.07", "Ga 58 (4 O) 3.93 0.01 -0.14"]}, "initial-state_shifts_in_r²SCAN_of_the_cell's_101_O": {"mean_change_from_the_perfect_film_of_the_14_within_4_Å_eV": 0.12, "greatest_eV": {"here": 1.07, "at_the_same_sites_in_the_perfect_film": 0.74}, "number_over_+0.8_eV": {"here": 2, "at_the_same_sites_in_the_perfect_film": 0}}, "rough_addition_to_the_shifts_beside_the_defect_if_it_were_alone,_with_no_background_or_free_carriers,_as_a_point_charge_in_the_film's_calculated_static_permittivity_eV": 0.43, "mean_seconds_for_one_hole_on_16_vCPUs,_with_the_last_two_starting_from_r²SCAN's_orbitals": {"the start in PBEsol": 280, "r²SCAN": 496, "LAK": 518, "HSE06": 3314}, "run_times": ["r²SCAN ground state, with core levels and field gradients, in VASP, 2 runs (173 to 174 atoms): 761 to 838 s each on 16 vCPUs (AMD EPYC).", "single points with a core hole in r²SCAN, then LAK, then HSE06, in VASP, 2 runs (173 atoms): 3,894 to 5,324 s each on 16 vCPUs (AMD EPYC, Intel Xeon).", "LAK ground state, with core levels and field gradients, in VASP (173 atoms): 820 s on 16 vCPUs (Intel Xeon).", "HSE06 ground state, with core levels and field gradients, in VASP (173 atoms): 3,822 s on 16 vCPUs (Intel Xeon)."]}